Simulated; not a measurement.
{"material": "amorphous Si₂N₂O", "defect": "interstitial Cl", "method": "These results are calculated by density functional theory, in the hybrid HSE06 unless a key names another functional. The film is modelled by 6 periodic cells, with no surface, which were chosen from 32 for a low energy, a wide gap and few dangling bonds. First the learned potential PET-MAD-S 1.6 quenched 1 from the melt at about 60 K/ps, with springs to keep hot anions from pairing; learned NEP potentials quenched 5 from the melt at about 4 K/ps and a chosen density, with springs against gas molecules, and the learned PET-MAD-S 1.6 annealed those. r²SCAN then aged each by keeping whichever of over 100 local disturbances lowered it, and r²SCAN+rVV10 relaxed it to zero stress. Plain r²SCAN then relaxed its atoms once more. Each site is a random hollow of a cell. The film only relaxes about the defect, and isn't melted or annealed with it, so an impurity that was there during growth may be bonded otherwise. The search can move the defect by a bond or more, and to another place at each charge. Our plane-wave PAW DFT code relaxed each charge at fixed volume and spin, first in r²SCAN (500 eV) from distorted starts and from the neighbouring charges' structures, and then in HSE06 (450 eV) from the best of those, at the k-point (¼, ¼, ¼), with Γ too for the band edges. Spin–orbit coupling and zero-point motion are left out. Charged cells have Kumagai and Oba's correction, and vertical levels that of Gake et al., both in our own code, with the film's dielectric constants from perturbation theory in r²SCAN, at Γ in one to three of its cells.", "known_error": "In our tests, mostly on vacancies, H and main-group guests in oxides and nitrides, a site's thermodynamic level in HSE06 moved by 0.05 eV in VASP at the same structures (root mean square), by 0.2 in a cell four times as large, and by 0.2 with 60% more starts, which moved a mean of six sites by 0.1. Most hardly moved, and a few by 1 eV or more. Those starts moved HSE06's vertical levels by 0.4 eV, and formation energies in both HSE06 and r²SCAN by 0.2, apart from two sites in Si₃N₄. Where we compared them, HSE06's gaps of such cells lay from about 1.5 eV under measured ones (SiO₂ and AlN) to about 1 over (Nb₂O₅), so whether a level near an edge is in a real film's gap isn't settled.", "check_against_measurements": "We found no measured level of an identified defect in an amorphous nitride. In HSE06, eleven vertical levels in amorphous oxides were 0.9 eV from measured absorption, photoemission and detrapping energies (root mean square), which misses our bar of 0.6, though an absorption also has the attraction that these leave out. The error in a change was 1.2 eV, against 2.1 for predicting none. HSE06's thermodynamic levels in two silicate glasses failed against redox potentials in melts: under 80% of pairs were in order, and changes were worse than predicting none. A melt compensates each charge and these cells don't, and the errors follow the defect's charge, by about 1 eV for each unit.", "definitions": "A level is the Fermi level at which two relaxed charges are equal in energy, whatever barrier lies between them. A vertical level keeps the atoms of its first charge, and has no attraction between electron and hole. Each method's edges are its own highest filled and lowest empty levels of the same cell with nothing added. They can be tail states, and they and the film's own traps can lie on the miscoordinated atoms that a fast quench leaves. U is the level at which a charge gains an electron less that at which it loses one. It is given only at sites where every carrier is on or beside the defect, so its mean needn't be the difference of the mean levels. A carrier counts as spread if under about half of it lies in a sphere of 15 atoms' volume. So small a cell can't hold a shallow, hydrogen-like state. A state with no unpaired electron is spin-restricted. Each method has its own state of each charge, which is the lowest that it found, except that one with a spread carrier has to be 0.7 eV lower to count, and one with a carrier trapped elsewhere 0.5 eV. Charges that weren't tried can be lower, as the film itself can trap further carriers. A bond is any contact within 0.45 Å of the covalent radii's sum that no third atom bridges at over 80°. Formation energies have the Fermi level at the method's own valence edge, and exchange atoms with Cl₂ molecules. They leave out what the glass itself gained, where undoing the defect shows a gain. An atom's spin or share is that in its Voronoi cell.", "charges_tried": ["+1", "0", "−1"], "site": "1 of 6", "place_angstrom": [6.4, 5.78, 5.19], "the_host_cells_atoms_by_number_of_bonds_in_r2scan": {"N": {"3": 44}, "O": {"2": 22}, "Si": {"4": 44}}, "structure_before_relaxing_made_from_the_r2scan_host": {"lattice_angstrom": [[11.022, -0.137, 0.061], [-0.137, 10.921, 0.035], [0.061, 0.035, 10.791]], "positions_angstrom": {"N1": [3.45, 0.89, 3.95], "N2": [7.99, 3.3, 9.17], "N3": [1.53, 9.65, 4.34], "N4": [6.12, 5.06, 7.89], "N5": [3.49, 0.44, 9.02], "N6": [10.26, 2.83, 3.14], "N7": [5.55, 7.4, 6.23], "N8": [6.37, 1.04, 4.39], "N9": [5.03, 4.61, 10.49], "N10": [3.64, 9.05, 10.58], "N11": [4.93, 0.68, 6.58], "N12": [4.88, 2.7, 8.5], "N13": [4.54, 2.79, 2.05], "N14": [6.62, 2.12, 0.44], "N15": [1.38, 8.79, 1.58], "N16": [0.16, 9.2, 6.72], "N17": [6.08, 4.74, 2.17], "N18": [4.64, 6.94, 9.14], "N19": [0.5, 1.02, 10.42], "N20": [4.67, 9.4, 4.94], "N21": [1.73, 7.89, 9.53], "N22": [10.86, 1.03, 7.78], "N23": [0.22, 6.28, 5.93], "N24": [6.95, 2.76, 6.6], "N25": [2.53, 2.38, 7.16], "N26": [7.3, 9.43, 4.46], "N27": [10.36, 9.59, 9.31], "N28": [8.84, 5.11, 7.34], "N29": [10.56, 7.89, 3.03], "N30": [3.05, 0.75, 0.91], "N31": [2.53, 7.8, 6.18], "N32": [8.3, 6.75, 2.13], "N33": [10.37, 7.36, 0.24], "N34": [9.1, 0.98, 10.05], "N35": [9.21, 7.87, 5.26], "N36": [0.75, 1.43, 5.12], "N37": [8.6, 5.72, 10.04], "N38": [2.05, 6.96, 3.7], "N39": [0.64, 3.85, 7.04], "N40": [9.26, 0.19, 4.24], "N41": [9.79, 4.44, 0.94], "N42": [3.1, 6.57, 0.95], "N43": [4.09, 9.12, 7.78], "N44": [10.11, 7.2, 8.21], "O45": [8.88, 10.09, 6.84], "O46": [9.87, 9.85, 1.2], "O47": [10.54, 3.34, 9.5], "O48": [2.37, 10.61, 6.56], "O49": [6.84, 0.93, 8.58], "O50": [6.06, 7.17, 3.55], "O51": [3.49, 4.93, 3.18], "O52": [5.25, 3.57, 4.64], "O53": [3.29, 4.76, 8.22], "O54": [2.64, 5.07, 5.75], "O55": [0.96, 5.16, 2.22], "O56": [7.74, 3.3, 3.99], "O57": [2.48, 2.73, 9.91], "O58": [1.22, 2.88, 1.32], "O59": [0.76, 0.7, 2.84], "O60": [7.61, 0.08, 2.02], "O61": [5.17, 0.2, 2.26], "O62": [9.73, 3.52, 5.61], "O63": [5.55, 10.76, 10.72], "O64": [5.86, 6.99, 0.84], "O65": [9.43, 5.41, 3.97], "O66": [7.38, 7.38, 8.23], "Si67": [5.92, 6.76, 7.84], "Si68": [9.25, 3.81, 4.11], "Si69": [10.39, 4.69, 6.56], "Si70": [5.65, 3.52, 0.91], "Si71": [5.9, 1.73, 7.52], "Si72": [6.59, 2.67, 4.93], "Si73": [6.59, 6.4, 2.18], "Si74": [6.31, 0.56, 1.16], "Si75": [4.82, 4.06, 3.15], "Si76": [1.79, 0.45, 4.12], "Si77": [10.37, 7.54, 6.53], "Si78": [-0.01, 8.1, 9.4], "Si79": [3.89, 10.71, 10.58], "Si80": [7.62, 0.06, 3.66], "Si81": [3.29, 2.1, 8.67], "Si82": [8.79, 9.6, 5.28], "Si83": [3.92, 1.23, 2.32], "Si84": [9.26, 6.14, 0.75], "Si85": [4.81, 4.37, 8.78], "Si86": [4.87, 0.24, 4.88], "Si87": [9.22, 4.12, 10.12], "Si88": [6.03, 8.3, 4.73], "Si89": [10.08, 10.69, 10.61], "Si90": [1.87, 6.44, 5.35], "Si91": [4.15, 8.36, 6.25], "Si92": [1.65, 9.28, 5.99], "Si93": [9.28, 7.0, 3.66], "Si94": [0.86, 2.12, 6.69], "Si95": [7.5, 4.04, 7.65], "Si96": [10.61, 1.26, 3.86], "Si97": [2.34, 4.12, 7.06], "Si98": [3.67, 10.72, 7.55], "Si99": [4.69, 6.29, 10.82], "Si100": [10.53, 1.73, 9.34], "Si101": [10.69, 8.48, 1.47], "Si102": [2.33, 8.04, 0.41], "Si103": [8.66, 6.42, 8.5], "Si104": [7.6, 1.76, 9.76], "Si105": [0.05, 3.86, 1.82], "Si106": [10.28, 10.24, 7.7], "Si107": [1.23, 8.39, 3.25], "Si108": [1.76, 1.75, 0.3], "Si109": [2.42, 5.86, 2.42], "Si110": [3.47, 8.23, 9.07], "Cl111": [6.4, 5.78, 5.19]}}, "gap_in_hse06_ev": 5.14, "gap_in_r2scan_ev": 4.16, "levels": [{"charges": "+1/0", "above_valence_edge_in_hse06_ev": 1.36, "below_conduction_edge_in_hse06_ev": 3.77, "above_valence_edge_in_r2scan_ev": 0.5}, {"charges": "0/−1", "above_valence_edge_in_hse06_ev": 0.58, "below_conduction_edge_in_hse06_ev": 4.56, "above_valence_edge_in_r2scan_ev": 0.0}, {"charges": "+1/−1", "above_valence_edge_in_hse06_ev": 0.97, "below_conduction_edge_in_hse06_ev": 4.16, "above_valence_edge_in_r2scan_ev": 0.25}], "vertical_levels": [{"from_charge": "+1", "to_charge": "0", "above_valence_edge_in_hse06_ev": 3.85, "below_conduction_edge_in_hse06_ev": 1.29}, {"from_charge": "0", "to_charge": "−1", "above_valence_edge_in_hse06_ev": 2.99, "below_conduction_edge_in_hse06_ev": 2.14}], "u_by_charge_in_hse06_ev": {"0": -0.79}, "states_in_hse06": [{"charge": "+1", "unpaired_electrons": 0, "carriers": "on or beside the defect", "lowest_of_the_charges_tried_at_fermi_levels": "below 0.97 eV", "formation_energy_in_hse06_ev": 0.48, "formation_energy_in_r2scan_ev": 0.98, "correction_included_in_hse06_ev": 0.45, "bonds_of_the_added_Cl": "N at 1.67, Si at 2.28 Å", "new_bonds_between_anions": ["N7–Cl111 at 1.67 Å"], "other_minima": [{"uncorrected_energy_over_this_in_hse06_ev": 0.14, "unpaired_electrons": 0}, {"uncorrected_energy_over_this_in_hse06_ev": 1.13, "unpaired_electrons": 2, "carriers": "some trapped elsewhere in the film"}], "unpaired_electrons_tried_in_either_method": [0, 2], "starts": {"HSE06": 3, "r²SCAN": 25}, "largest_force_ev_per_angstrom": 0.046, "relaxed_positions_of_atoms_that_moved_over_0.15_angstrom": {"N4": [6.12, 4.99, 8.08], "N7": [5.21, 7.02, 6.57], "N9": [4.88, 4.52, 10.53], "N18": [4.48, 6.87, 9.23], "N26": [7.39, 9.51, 4.19], "O50": [5.84, 7.52, 2.97], "O60": [7.66, 0.25, 1.94], "O64": [5.93, 6.85, 0.55], "Si67": [5.82, 6.65, 8.17], "Si73": [6.59, 6.42, 1.96], "Si80": [7.7, 0.21, 3.57], "Si88": [6.06, 8.54, 4.16], "Cl111": [6.43, 6.72, 5.47]}}, {"charge": "0", "unpaired_electrons": 1, "carriers": "on or beside the defect", "formation_energy_in_hse06_ev": 1.84, "formation_energy_in_r2scan_ev": 1.49, "bonds_of_the_added_Cl": "Si at 2.12 Å", "atoms_with_most_spin": [{"atom": "N7", "spin": 0.69, "from_the_added_atom_angstrom": 2.3, "bonds": "Si at 1.67, Si at 1.71 Å"}, {"atom": "Cl111", "spin": 0.17}], "other_minima": [{"uncorrected_energy_over_this_in_hse06_ev": 0.23, "unpaired_electrons": 1}], "unpaired_electrons_tried_in_either_method": [1], "starts": {"HSE06": 2, "r²SCAN": 16}, "largest_force_ev_per_angstrom": 0.047, "relaxed_positions_of_atoms_that_moved_over_0.15_angstrom": {"N4": [6.14, 4.95, 8.1], "N7": [4.99, 6.85, 6.55], "N9": [4.87, 4.5, 10.53], "N18": [4.49, 6.85, 9.21], "N20": [4.85, 9.28, 5.0], "N26": [7.43, 9.48, 4.2], "N35": [9.34, 7.99, 5.2], "O50": [5.77, 7.62, 2.87], "O60": [7.66, 0.22, 1.93], "O64": [5.95, 6.82, 0.52], "Si67": [5.78, 6.61, 8.05], "Si73": [6.55, 6.46, 1.97], "Si80": [7.71, 0.17, 3.56], "Si88": [6.13, 8.43, 4.22], "Cl111": [6.84, 6.65, 5.14]}}, {"charge": "−1", "unpaired_electrons": 0, "lowest_of_the_charges_tried_at_fermi_levels": "above 0.97 eV", "formation_energy_in_hse06_ev": 2.42, "formation_energy_in_r2scan_ev": 1.49, "correction_included_in_hse06_ev": 0.09, "bonds_of_the_added_Cl": "Si at 2.27 Å", "unpaired_electrons_tried_in_either_method": [0], "starts": {"HSE06": 1, "r²SCAN": 15}, "largest_force_ev_per_angstrom": 0.01, "relaxed_positions_of_atoms_that_moved_over_0.15_angstrom": {"N16": [0.27, 9.19, 6.88], "N35": [9.43, 7.96, 5.28], "O50": [5.8, 7.43, 3.28], "O65": [9.81, 5.33, 3.7], "Cl111": [7.48, 6.01, 4.89]}}]}